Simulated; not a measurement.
{"material": "amorphous GeO₂", "defect": "H in place of O", "method": "These results are calculated by density functional theory, in the hybrid HSE06 unless a key names another functional. The film is modelled by 6 periodic cells, with no surface, which were chosen from 11 for a low energy and a wide gap. First the learned potential PET-MAD-S 1.6 quenched them from the melt at about 60 K/ps, with springs to keep hot anions from pairing. r²SCAN then aged each by keeping whichever of over 100 local disturbances lowered it, and r²SCAN+rVV10 relaxed it to zero stress. Plain r²SCAN then relaxed its atoms once more. Each site is a random O atom of a cell. The film only relaxes about the defect, and isn't melted or annealed with it, so an impurity that was there during growth may be bonded otherwise. Our plane-wave PAW DFT code relaxed each charge at fixed volume and spin, first in r²SCAN (500 eV) from distorted starts and from the neighbouring charges' structures, and then in HSE06 (450 eV) from the best of those, at the k-point (¼, ¼, ¼), with Γ too for the band edges. Spin–orbit coupling and zero-point motion are left out. Charged cells have Kumagai and Oba's correction, and vertical levels that of Gake et al., both in our own code, with the film's dielectric constants from perturbation theory in r²SCAN, at Γ in one to three of its cells.", "known_error": "In our tests, mostly on vacancies, H and main-group guests in oxides and nitrides, a site's thermodynamic level in HSE06 moved by 0.05 eV in VASP at the same structures (root mean square), by 0.2 in a cell four times as large, and by 0.2 with 60% more starts, which moved a mean of six sites by 0.1. Most hardly moved, and a few by 1 eV or more. Those starts moved HSE06's vertical levels by 0.4 eV, and formation energies in both HSE06 and r²SCAN by 0.2, apart from two sites in Si₃N₄. Where we compared them, HSE06's gaps of such cells lay from about 1.5 eV under measured ones (SiO₂ and AlN) to about 1 over (Nb₂O₅), so whether a level near an edge is in a real film's gap isn't settled.", "check_against_measurements": "In HSE06, eleven vertical levels in amorphous oxides were 0.9 eV from measured absorption, photoemission and detrapping energies (root mean square), which misses our bar of 0.6, though an absorption also has the attraction that these leave out. The error in a change was 1.2 eV, against 2.1 for predicting none. HSE06's thermodynamic levels in two silicate glasses failed against redox potentials in melts: under 80% of pairs were in order, and changes were worse than predicting none. A melt compensates each charge and these cells don't, and the errors follow the defect's charge, by about 1 eV for each unit.", "definitions": "A level is the Fermi level at which two relaxed charges are equal in energy, whatever barrier lies between them. A vertical level keeps the atoms of its first charge, and has no attraction between electron and hole. Each method's edges are its own highest filled and lowest empty levels of the same cell with nothing added. They can be tail states, and they and the film's own traps can lie on the miscoordinated atoms that a fast quench leaves. U is the level at which a charge gains an electron less that at which it loses one. It is given only at sites where every carrier is on or beside the defect, so its mean needn't be the difference of the mean levels. A carrier counts as spread if under about half of it lies in a sphere of 15 atoms' volume. So small a cell can't hold a shallow, hydrogen-like state. A state with no unpaired electron is spin-restricted. Each method has its own state of each charge, which is the lowest that it found, except that one with a spread carrier has to be 0.7 eV lower to count, and one with a carrier trapped elsewhere 0.5 eV. Charges that weren't tried can be lower, as the film itself can trap further carriers. A bond is any contact within 0.45 Å of the covalent radii's sum that no third atom bridges at over 80°. Formation energies have the Fermi level at the method's own valence edge, and exchange atoms with H₂ molecules and O₂ molecules. They leave out what the glass itself gained, where undoing the defect shows a gain. An atom's spin or share is that in its Voronoi cell.", "charges_tried": ["+1", "0", "−1"], "site": "3 of 6", "place_angstrom": [4.79, 3.66, 7.03], "bonds_of_the_O_that_was_there_in_r2scan": "Ge at 1.74, Ge at 1.76 Å", "the_host_cells_atoms_by_number_of_bonds_in_r2scan": {"Ge": {"4": 36}, "O": {"2": 72}}, "structure_before_relaxing_made_from_the_r2scan_host": {"lattice_angstrom": [[11.871, 0.337, -0.143], [0.337, 11.503, -0.163], [-0.143, -0.163, 11.832]], "positions_angstrom": {"Ge1": [6.49, 5.72, 2.57], "Ge2": [10.63, 5.95, 10.09], "Ge3": [8.64, 4.11, 6.23], "Ge4": [8.66, 0.97, 2.35], "Ge5": [1.53, 6.76, 9.7], "Ge6": [4.38, 7.47, 6.93], "Ge7": [0.75, 2.35, 8.6], "Ge8": [7.07, 1.89, 9.2], "Ge9": [2.0, 2.02, 1.75], "Ge10": [11.28, 3.76, 1.53], "Ge11": [10.43, 9.79, 6.23], "Ge12": [10.94, 9.11, 3.03], "Ge13": [4.74, 0.14, 9.96], "Ge14": [5.95, 2.52, 6.36], "Ge15": [2.96, 2.74, 10.77], "Ge16": [10.2, 1.43, 7.1], "Ge17": [7.87, 9.61, 2.32], "Ge18": [10.35, 2.69, 4.35], "Ge19": [2.46, -0.08, 8.07], "Ge20": [8.98, 5.79, 0.71], "Ge21": [9.36, 3.16, 10.89], "Ge22": [9.09, 7.11, 7.65], "Ge23": [11.99, 11.28, 1.02], "Ge24": [6.32, 7.17, 9.45], "Ge25": [1.17, 9.81, 10.39], "Ge26": [5.7, 9.36, 11.66], "Ge27": [5.48, 4.32, 10.56], "Ge28": [6.53, 2.87, 1.51], "Ge29": [1.08, 4.96, 7.02], "Ge30": [4.41, 2.28, 3.77], "Ge31": [5.75, 7.99, 4.33], "Ge32": [1.73, 9.08, 6.42], "Ge33": [0.99, 6.77, 4.46], "Ge34": [3.48, 6.62, 2.73], "Ge35": [3.84, 4.47, 5.81], "Ge36": [3.2, 8.12, 0.17], "O37": [11.49, 7.48, 3.33], "O38": [11.06, 1.67, 5.58], "O39": [2.1, 1.61, 7.77], "O40": [6.76, 9.13, 3.55], "O41": [5.52, 8.43, 6.01], "O42": [2.46, 7.19, 1.43], "O43": [9.08, 2.77, 7.31], "O44": [4.82, 8.44, 0.72], "O45": [2.28, 10.72, 6.39], "O46": [10.09, 0.27, 1.73], "O47": [4.38, 3.99, 4.21], "O48": [9.88, 4.24, 5.01], "O49": [7.93, 7.46, 8.9], "O50": [0.08, 3.75, 7.76], "O51": [7.67, 6.58, 1.54], "O52": [3.05, 7.05, 10.5], "O53": [8.33, 4.36, -0.11], "O54": [6.54, 6.42, 4.16], "O55": [0.44, 5.8, 10.69], "O56": [0.74, 8.33, 9.57], "O57": [7.11, 3.57, 5.57], "O58": [8.68, 1.9, 9.9], "O59": [10.59, 2.71, 0.29], "O60": [4.82, 10.84, 11.33], "O61": [4.43, 10.92, 8.32], "O62": [7.86, 1.84, 1.06], "O63": [2.23, 5.81, 3.68], "O64": [4.19, 7.98, 3.56], "O65": [1.06, 0.57, 1.58], "O66": [0.29, 6.03, 5.89], "O67": [5.19, 6.67, 8.23], "O68": [9.32, 8.48, 6.59], "O69": [6.66, 1.46, 7.54], "O70": [6.44, 0.49, 10.02], "O71": [2.78, 1.84, 3.31], "O72": [0.3, 9.51, 2.17], "O73": [10.33, 5.21, 1.71], "O74": [7.35, 9.62, 0.65], "O75": [1.84, 11.0, 9.33], "O76": [2.95, 8.32, 7.47], "O77": [11.46, 2.91, 3.05], "O78": [10.56, 6.72, 8.52], "O79": [6.13, 5.95, 10.69], "O80": [3.72, 4.3, 10.41], "O81": [9.85, 11.31, 6.92], "O82": [3.98, 1.7, 9.82], "O83": [1.92, 5.91, 8.23], "O84": [11.67, 10.81, 11.13], "O85": [1.7, 8.34, 4.85], "O86": [10.59, 10.02, 4.5], "O87": [3.21, 2.17, 0.51], "O88": [3.9, 6.21, 5.83], "O89": [6.46, 3.53, 9.34], "O90": [1.13, 3.53, 1.41], "O91": [9.57, 6.65, 11.31], "O92": [7.99, 11.25, 2.85], "O93": [11.98, 9.39, 6.93], "O94": [5.69, 3.48, 0.15], "O95": [11.3, 1.53, 8.46], "O96": [8.88, 1.99, 3.73], "O97": [5.07, 1.51, 5.2], "O98": [4.82, 5.72, 2.0], "O99": [5.89, 8.75, 10.04], "O100": [9.41, 8.8, 2.23], "O101": [2.19, 4.01, 6.08], "O102": [1.3, 2.78, 10.2], "O103": [5.44, 1.89, 2.43], "O104": [2.25, 9.48, 11.74], "O105": [10.28, 4.25, 9.87], "O106": [7.13, 4.12, 2.59], "O107": [8.41, 5.7, 6.88], "H108": [4.79, 3.66, 7.03]}}, "gap_in_hse06_ev": 5.15, "gap_in_r2scan_ev": 3.84, "levels": [{"charges": "+1/0", "above_valence_edge_in_hse06_ev": 4.35, "below_conduction_edge_in_hse06_ev": 0.8, "above_valence_edge_in_r2scan_ev": 3.32, "notes_on_hse06": ["Here the spin changes on the atoms beside the H, and hardly on the H itself."]}, {"charges": "0/−1", "above_valence_edge_in_hse06_ev": 3.71, "below_conduction_edge_in_hse06_ev": 1.44, "above_valence_edge_in_r2scan_ev": 2.77, "notes_on_hse06": ["Here the spin changes on the atoms beside the H, and hardly on the H itself."]}, {"charges": "+1/−1", "above_valence_edge_in_hse06_ev": 4.03, "below_conduction_edge_in_hse06_ev": 1.12, "above_valence_edge_in_r2scan_ev": 3.05}], "vertical_levels": [{"from_charge": "0", "to_charge": "+1", "above_valence_edge_in_hse06_ev": 1.59, "below_conduction_edge_in_hse06_ev": 3.56}, {"from_charge": "0", "to_charge": "−1", "above_valence_edge_in_hse06_ev": 5.45, "below_conduction_edge_in_hse06_ev": -0.3, "notes_on_hse06": ["Here it lies within the conduction band."]}], "u_by_charge_in_hse06_ev": {"0": -0.64}, "states_in_hse06": [{"charge": "+1", "unpaired_electrons": 0, "lowest_of_the_charges_tried_at_fermi_levels": "below 4.03 eV", "formation_energy_in_hse06_ev": -0.26, "formation_energy_in_r2scan_ev": 0.79, "correction_included_in_hse06_ev": 0.18, "bonds_of_the_added_H": "Ge at 1.51 Å", "unpaired_electrons_tried_in_either_method": [0], "starts": {"HSE06": 1, "r²SCAN": 11}, "largest_force_ev_per_angstrom": 0.028, "relaxed_positions_of_atoms_that_moved_over_0.15_angstrom": {"Ge3": [8.45, 4.1, 6.29], "Ge14": [5.74, 2.46, 6.52], "Ge18": [10.19, 2.73, 4.35], "Ge31": [5.99, 7.99, 4.47], "Ge34": [3.72, 6.92, 2.68], "Ge35": [3.44, 4.9, 5.05], "Ge36": [3.04, 8.19, 0.19], "O37": [11.63, 7.49, 3.21], "O40": [7.14, 9.04, 3.76], "O41": [5.7, 8.42, 6.13], "O42": [2.44, 7.34, 1.6], "O44": [4.66, 8.45, 0.78], "O48": [9.61, 4.24, 5.0], "O49": [7.88, 7.6, 8.84], "O52": [2.89, 7.03, 10.61], "O57": [6.84, 3.65, 5.82], "O63": [2.51, 5.93, 3.81], "O64": [4.43, 8.14, 3.66], "O66": [0.4, 5.98, 5.79], "O74": [7.27, 9.36, 0.74], "O77": [11.3, 2.98, 3.07], "O88": [4.29, 6.17, 5.81], "O92": [7.91, 11.22, 2.69], "O96": [8.77, 1.91, 3.79], "O98": [4.92, 5.83, 2.05], "O100": [9.53, 8.84, 2.12], "O101": [2.36, 4.1, 6.11], "H108": [4.61, 3.17, 7.22]}}, {"charge": "0", "unpaired_electrons": 1, "carriers": "on or beside the defect", "formation_energy_in_hse06_ev": 4.09, "formation_energy_in_r2scan_ev": 4.1, "bonds_of_the_added_H": "Ge at 1.52 Å", "atoms_with_most_spin": [{"atom": "Ge35", "spin": 0.5, "from_the_added_atom_angstrom": 2.5, "bonds": "O at 1.76, O at 1.77, O at 1.78 Å"}, {"atom": "O47", "spin": 0.11, "from_the_added_atom_angstrom": 3.4, "bonds": "Ge at 1.76, Ge at 1.78 Å"}, {"atom": "O88", "spin": 0.11, "from_the_added_atom_angstrom": 4.1, "bonds": "Ge at 1.74, Ge at 1.77 Å"}], "other_minima": [{"uncorrected_energy_over_this_in_hse06_ev": -0.46, "unpaired_electrons": 1, "carriers": "some trapped elsewhere in the film"}], "unpaired_electrons_tried_in_either_method": [1], "starts": {"HSE06": 2, "r²SCAN": 17}, "largest_force_ev_per_angstrom": 0.014, "relaxed_positions_of_atoms_that_moved_over_0.15_angstrom": {"Ge3": [8.44, 4.07, 6.35], "Ge8": [7.16, 1.74, 9.2], "Ge14": [5.84, 2.21, 6.56], "Ge18": [10.16, 2.72, 4.37], "Ge29": [1.25, 4.94, 7.0], "Ge35": [4.13, 4.63, 5.86], "O40": [6.89, 9.04, 3.51], "O48": [9.55, 4.22, 5.02], "O57": [6.83, 3.56, 5.96], "O66": [0.4, 5.86, 5.78], "O69": [6.88, 1.2, 7.55], "O74": [7.37, 9.45, 0.57], "O77": [11.28, 2.98, 3.1], "O79": [6.19, 5.85, 10.52], "O83": [1.86, 6.06, 8.18], "O88": [3.84, 6.38, 5.72], "O89": [6.43, 3.35, 9.27], "O92": [7.91, 11.2, 2.67], "O96": [8.75, 1.88, 3.81], "O101": [2.53, 4.02, 6.3], "H108": [4.67, 2.7, 7.39]}}, {"charge": "−1", "unpaired_electrons": 0, "carriers": "on or beside the defect", "lowest_of_the_charges_tried_at_fermi_levels": "above 4.03 eV", "formation_energy_in_hse06_ev": 7.81, "formation_energy_in_r2scan_ev": 6.88, "correction_included_in_hse06_ev": 0.28, "bonds_of_the_added_H": "Ge at 1.50 Å", "shortest_new_or_shortened_unbridged_contacts_between_the_films_cations": ["Ge14–Ge35 at 2.39 Å"], "unpaired_electrons_tried_in_either_method": [0, 2], "starts": {"HSE06": 1, "r²SCAN": 17}, "largest_force_ev_per_angstrom": 0.008, "relaxed_positions_of_atoms_that_moved_over_0.15_angstrom": {"Ge3": [8.49, 4.21, 6.56], "Ge7": [0.6, 2.36, 8.61], "Ge8": [7.43, 1.76, 9.18], "Ge10": [11.2, 3.81, 1.88], "Ge11": [10.58, 9.68, 6.33], "Ge14": [5.57, 2.63, 6.39], "Ge16": [9.81, 1.42, 7.43], "Ge18": [10.04, 2.8, 4.55], "Ge19": [2.31, -0.09, 8.11], "Ge21": [9.45, 3.14, 11.15], "Ge27": [5.61, 4.18, 10.38], "Ge32": [1.81, 8.94, 6.41], "Ge35": [4.05, 4.37, 5.78], "O38": [10.44, 1.66, 5.78], "O39": [1.92, 1.56, 7.77], "O43": [9.26, 3.24, 7.75], "O45": [2.12, 10.64, 6.48], "O46": [10.11, 0.26, 1.94], "O47": [4.26, 4.01, 4.04], "O48": [9.54, 4.34, 5.16], "O49": [7.95, 7.64, 9.02], "O57": [7.06, 3.41, 5.93], "O58": [8.75, 1.83, 10.31], "O59": [10.5, 2.72, 0.69], "O65": [1.0, 0.67, 1.43], "O66": [0.41, 5.85, 5.76], "O69": [8.06, 1.07, 7.72], "O70": [6.42, 0.45, 9.74], "O73": [10.27, 5.29, 1.88], "O76": [3.1, 8.29, 7.42], "O77": [11.35, 3.06, 3.44], "O78": [10.47, 6.58, 8.58], "O79": [6.28, 5.79, 10.57], "O80": [3.86, 4.27, 10.19], "O81": [10.44, 11.09, 7.25], "O84": [11.56, 10.76, 11.22], "O85": [1.89, 8.25, 4.82], "O87": [3.13, 2.43, 0.49], "O88": [4.04, 6.12, 5.81], "O89": [6.54, 3.32, 9.15], "O90": [1.01, 3.59, 1.62], "O93": [12.08, 8.87, 6.78], "O94": [5.76, 3.34, -0.04], "O95": [11.12, 1.65, 8.63], "O96": [8.72, 2.2, 3.59], "O97": [5.0, 1.55, 5.08], "O99": [5.78, 8.65, 10.1], "O101": [2.42, 3.95, 6.28], "O103": [5.34, 1.87, 2.3], "O105": [10.5, 4.18, 10.23], "O106": [7.03, 4.08, 2.48], "O107": [8.14, 5.85, 7.01], "H108": [5.5, 1.7, 7.57]}}]}